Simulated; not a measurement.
{"formula": "La11Co4Ga9", "space_group": "Cmmm", "property": "plasma frequency and Fermi velocity", "method": {"name": "r²SCAN", "program": "The DFT code and BoltzTraP2 26.3.1", "known_error": "In our tests on 28 metals, its plasma frequencies missed the measured ones by 13% in the median and were mostly too high, most of all in the magnets Fe and FeSn, at 1.7 and 2.6 times the measured."}, "notes": ["BoltzTraP2 interpolated the bands from 450 irreducible k-points. The sums over the Fermi surface are at 300 K, without spin–orbit coupling. The plasma frequency is Drude's, unscreened. All electrons are taken to have one mean free path λ, which isn't calculated. Correlations that make electrons heavier are left out.", "The remaining notes are on the crystal's structure and ground state.", "r²SCAN puts the magnetic metals Cr, Fe and Co too low in energy beside many of their compounds, so one that has been made can seem unstable, most of all where that element is among its competing phases."], "values": {"plasma_frequency_eV": 2.32, "rms_fermi_velocity_1e5_m_per_s": 2.73, "resistivity_times_mean_free_path_1e-16_ohm_m2": 27.3, "lowest_plasma_frequency_eV": 1.51, "highest_plasma_frequency_eV": 3.22, "resistivity_times_mean_free_path_along_best_axis_1e-16_ohm_m2": 15.5, "resistivity_times_mean_free_path_along_worst_axis_1e-16_ohm_m2": 51.3}, "structure": {"cell": {"a": 14.294, "b": 21.336, "c": 3.785}, "sites": [["La", "2a", 0, 0, 0], ["La", "4g", 0.3131, 0, 0], ["La", "4i", 0, 0.1678, 0], ["La", "4i", 0, 0.3773, 0], ["La", "8p", 0.2437, 0.1704, 0], ["Co", "8q", 0.1687, 0.3902, 0.5], ["Ga", "2c", 0.5, 0, 0.5], ["Ga", "8q", 0.0955, 0.2725, 0.5], ["Ga", "8q", 0.1563, 0.0658, 0.5]], "relaxed_in": "r²SCAN", "starting_structure": "a calculated one from the Alexandria database"}, "ground_state": {"method": "r²SCAN", "program": "dft", "energy_above_hull_meV_per_atom": 92, "magnetic_order": "none"}, "notes_on_the_results": {"notes": ["The plasma frequency is 3.22 eV along c, 1.87 along a and 1.51 along b, with a root mean square of 2.32. On their own k-mesh, these sums have 0.66 states per eV and atom at the Fermi level.", "The resistivity times λ is 15.5 × 10⁻¹⁶ Ω m² along c, 38.6 along a and 51.3 along b, with a harmonic mean of 27.3."]}, "run_times": {"this_property": ["r²SCAN single point with band energies, 7 runs (24 atoms, 99 k-points): from 20 s (bands at 81 k-points) to 2.8 min (bands at 320 k-points) on 16 vCPUs, summing to 13 min.", "BoltzTraP2, band interpolation and Boltzmann transport, 4 runs (24 atoms, 17 bands): from 3 s (33 irreducible k-points) to 6 s (450 irreducible k-points) on 4 vCPUs (AMD EPYC), summing to 16 s.", "Together these used 3.4 vCPU-hours."]}}